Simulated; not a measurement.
{"formula": "U2RhSi3", "space_group": "P6/mmm", "property": "orbital make-up of the electronic states", "method": {"name": "r²SCAN, with Löwdin's projections of the states", "program": "our DFT code", "known_error": "In our tests on 61 crystals, our DFT code and VASP agreed within 0.05 eV on a centre and 1 point on a share nine times in ten, but another choice of orbitals often changes a share by 10 to 60% of itself, and typically moves a centre by 0.1 eV, or by 0.3 for an early metal's d and 0.7 for a metal's p."}, "notes": ["Our DFT code projects the states on free atoms' orbitals, made orthogonal by Löwdin's method, and our own script averages over energy, so counts and shares are approximate.", "A shell's centre is the mean energy of the middle 80% of its filled states, over all its element's atoms, and its marks are the means around their 10% and 90% points. Its count includes its share of the bonds, so a formally empty shell has one too.", "Energies are from the Fermi level, and states are counted down to −12 eV, or −17 for U 6d and Si 3p. A shell may have gaps between its marks, so its centre is a mean and needn't be a level. Weight in a distant band can pull a mark far out, and the centre too.", "In reality the 5f states of U are much changed by spin–orbit coupling and by correlation, which are left out, so their figures are only a rough guide.", "Densities of states are of both spins, and are converged to about 5%, except beside narrow peaks and in dips. Those at the Fermi level are averaged over about 0.1 eV, so beside a steep edge they take in its tail.", "The rest of the states lies in shells that aren't named, such as most elements' outer s, or in no orbital, as between the atoms. Most metals' empty p shells aren't projected on, so their neighbours' counts and shares take in part of that weight.", "The d shell of U is wide enough to take in part of the neighbours' states, so its weight in the filled states and at the Fermi level can be too high.", "The remaining notes are on the crystal's structure and ground state.", "A partly filled 5f shell has several states in r²SCAN, and a calculation can end in one that is up to 0.1 eV per atom above the lowest, with another gap and another ranking of the magnetic orders. In our tests, r²SCAN's volumes for metals with moments on uranium ran from 4% too small to 7% too large.", "DFT can miss strong correlation in the 5f bands of uranium, so the real states at the Fermi level may be quite different.", "r²SCAN can give a metal moments that are too large, or that the real one lacks, and can choose the wrong order."], "caution": "The crystal's structure or ground state is in some doubt; see the notes after the results.", "structure": {"cell": {"a": 8.132, "c": 4.059}, "sites": [["U", "1a", 0, 0, 0], ["U", "3f", 0.5, 0, 0], ["Rh", "2d", "1/3", "2/3", 0.5], ["Si", "6m", 0.1652, 0.3304, 0.5]], "relaxed_in": "r²SCAN", "starting_structure": "a calculated one from the Open Quantum Materials Database"}, "values": {"filled_shells": {"U 6d": {"electrons_per_atom": 2.7, "centre_eV": -3.06, "lower_mark_eV": -8.3, "upper_mark_eV": -0.6}, "U 5f": {"electrons_per_atom": 2.9, "centre_eV": -0.66, "lower_mark_eV": -2.3, "upper_mark_eV": -0.2}, "Rh 4d": {"electrons_per_atom": 8.3, "centre_eV": -3.22, "lower_mark_eV": -4.9, "upper_mark_eV": -1.5}, "Si 3p": {"electrons_per_atom": 2.7, "centre_eV": -3.57, "lower_mark_eV": -7.3, "upper_mark_eV": -1.2}}, "states_at_the_fermi_level_per_eV_per_atom": 0.91, "mean_states_per_eV_per_atom_in_ranges_from_the_fermi_level": {"−1.5 to 0 eV": 0.94, "−0.3 to 0 eV": 1.04, "0 to 0.3 eV": 0.64, "0 to 1.5 eV": 1.31}, "shares_at_the_fermi_level_percent": {"U 5f": 66, "U 6d": 15, "Rh 4d": 8, "Si 3p": 8, "the rest": 3}, "states_at_the_fermi_level_per_eV_per_atom_of_its_element": {"U 6d": 0.41, "U 5f": 1.8, "Rh 4d": 0.43, "Si 3p": 0.14}}, "ground_state": {"method": "r²SCAN", "program": "our DFT code", "energy_above_hull_meV_per_atom": 0, "magnetic_order": "antiferromagnetic"}, "notes_on_the_results": {"notes": ["Within 1.5 eV of the Fermi level the density of states, per eV and atom and averaged over about 0.1 eV, is highest (2.61) at +1.45 eV. Within 1.5 eV of the Fermi level it is lowest (0.54) at −1.25 eV.", "The remaining notes are on the crystal's structure and ground state.", "The ground state's moments on uranium are the spins alone, without the orbital moments that spin–orbit coupling brings. The real moments on uranium, and their order, may be quite different, and in many such metals they vanish.", "In its magnetic order, a distortion shifts atoms by up to 0.02 Å, which is averaged out in the structure that is given."]}, "run_times": {"this_property": ["Our DFT code, r²SCAN single point with density of states (24 atoms, 5×5×5 k-mesh, 800-point k-mesh for the density of states, spin-polarised): 7.2 min on 16 vCPUs (AMD EPYC)."]}}